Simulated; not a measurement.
{"formula": "Ti4O3N", "space_group": "Pm-3m", "property": "vacancy", "of": {"defect": "O vacancy", "charge": 0}, "method": {"name": "r²SCAN supercell, relaxed in a fixed cell", "program": "dft", "known_error": "In 25 pure metals the vacancy's energy was 0.3 eV from the measured one on average and up to 1.1 eV off, and O's in twelve oxides 0.8 eV and up to 1.9; no alloy or metallic compound was checked, and of magnetic compounds only two oxides, whose O vacancies were 0.3 and 0.9 eV too high."}, "notes": ["Those differ slightly, which adds to the error of any difference between the runs, and can by itself fail a check.", "The remaining notes are on the crystal's structure and ground state.", "Without a U, r²SCAN can turn an insulating oxide or halide with moments into a metal.", "r²SCAN can give a metal moments that are too large, or that the real one lacks, and can choose the wrong order."], "values": {"formation_energy_with_its_atom_put_in_its_element_eV": null, "element_as": null, "change_of_net_moment_muB": null}, "structure": {"cell": {"a": 4.262}, "sites": [["Ti", "1a", 0, 0, 0], ["Ti", "3c", 0, 0.5, 0.5], ["O", "3d", 0.5, 0, 0], ["N", "1b", 0.5, 0.5, 0.5]], "relaxed_in": "r²SCAN", "starting_structure": "an ordered model of a disordered alloy, made by putting other elements into a structure from the Materials Project or the Crystallography Open Database and relaxing it with the learned potential PET-OMat"}, "ground_state": {"method": "r²SCAN", "program": "dft", "energy_above_hull_meV_per_atom": 207, "magnetic_order": "ferrimagnetic"}, "notes_on_the_results": {"notes": ["Its energy isn't settled. The crystal itself has a lower form, into which the defect lets it relax. With the atom put back, the supercell of 72 atoms relaxes to 20 meV per atom under the crystal, or 1.46 eV in all. There Ti has moved furthest, by 0.27 Å, and to within 0.1 Å the space group is P-1. It changes the moments of atoms over 5.2 Å away by up to 0.6 μB, so the supercell has left the crystal's magnetic state. In a supercell of 72 atoms that repeats every 9.5 Å, the calculation gave 4.27 eV for the vacancy, against O₂ molecules. The vacancy is set against the supercell relaxed without it, which lies 1.46 eV under the undistorted crystal. The cell's net moment changed by −3.31 μB. A lone vacancy's energy in this crystal may be very different, so nothing here counts as a value. A learned potential (PET-OMat) finds the crystal itself ready to distort, as DFT does, so DFT started from the undistorted crystal. Other minima weren't looked for, and one may be lower."]}, "run_times": {"this_property": ["The learned potential PET-OMat, relaxations of a supercell with a vacancy (71 atoms, 1 defect position): 25 s on 16 vCPUs (AMD EPYC).", "r²SCAN relaxation in a fixed cell, with its SCF unconverged (71 atoms, 3×3×3 k-mesh, spin-polarised): 10 min on 16 vCPUs (AMD EPYC).", "r²SCAN relaxation in a fixed cell (71 atoms, 3×3×3 k-mesh, spin-polarised, 16 steps): 2.4 h on 32 vCPUs (AMD EPYC).", "r²SCAN single point, 3 runs (spin-polarised): from 54 s (8 atoms, 1,944 k-points) to 10 min (71 atoms, 6×6×6 k-mesh) on 16 vCPUs (AMD EPYC), summing to 21 min.", "r²SCAN single point (8 atoms, 243 k-points, spin-polarised): 33 s on 4 vCPUs (AMD EPYC).", "r²SCAN relaxation in a fixed cell, 2 runs (72 atoms, 3×3×3 k-mesh, spin-polarised, 9 steps): 5.3 to 8.3 min each on 16 vCPUs (AMD EPYC).", "Together these used 89 vCPU-hours.", "Its runs, timed or not, include those on the perfect crystal, but not any shared ones behind its element's energy."]}}